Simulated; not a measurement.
{"formula": "Ba2CrTaS6", "space_group": "Fm-3m", "property": "relaxed structure and formation energy", "method": {"name": "r²SCAN", "program": "dft", "known_error": "On compounds other than oxides and halides in our tests, it missed measured formation enthalpies by 0.06 eV per atom and volumes by 1.6% on average. Its competing phases and elements may have used any of our builds. Put on one zero, their energies agreed within 0.13 meV per atom in nine of ten, but about one magnetic run in fifty ended in another state."}, "notes": ["A learned potential took the relaxation's first steps, and DFT finished it. No distortion of lower symmetry was looked for, except any that an order of spins or orbitals brings, so the crystal may be unstable against one.", "The values with spin–orbit coupling rest on a further run, with no atom moved and the spins started along c. All the others leave it out.", "The hull is built from a list of measured and predicted phases of these elements, in the same method. Most of those were relaxed by a learned potential and then loosely by DFT, which in a few left the potential's cell as it was.", "In our tests the cohesive energies of 22 transition metals missed by 0.4 eV per atom on average, and a compound carries its elements' errors in proportion.", "Our list of phases has no other structure of this formula, so none was compared.", "Its gap is called direct or indirect in the zone of the magnetic cell, which is twice as large as the crystal's primitive cell and folds its bands.", "With spin–orbit coupling a gap in r²SCAN is usually too narrow, so it needn't be nearer the real one than the gap without.", "r²SCAN can choose the wrong magnetic order, or give one to a crystal that really has none."], "caution": "Some of these results are doubtful; see the notes after them.", "values": {"formation_energy_eV_per_atom": -1.613, "energy_above_hull_meV_per_atom": 85, "cohesive_energy_eV_per_atom": 4.94, "band_gap_eV": 0.76, "gap_is_direct": true, "least_direct_gap_eV": 0.76, "density_g_per_cm3": 5.18, "volume_Å3_per_atom": 22.43, "magnetic_order": "antiferromagnetic", "kind_of_order_is_decided_in_this_method": true, "net_moment_μB_per_formula_unit": 0.0, "formation_energy_with_spin_orbit_eV_per_atom": -1.611, "band_gap_with_spin_orbit_eV": 0.63, "dimensions_of_bonding": 3, "is_polar": false, "nearest_neighbours_Å": {"Cr–S": 2.4, "Ta–S": 2.43, "Ba–S": 3.41}, "neighbours": {"Ba": "12 S at 3.41 Å [BaS₁₂ cuboctahedron]", "Cr": "6 S at 2.40 Å [CrS₆ octahedron]", "Ta": "6 S at 2.43 Å [TaS₆ octahedron]", "S": "1 Cr at 2.40 Å, 1 Ta at 2.43 Å (Cr–S–Ta 180°) and 4 Ba at 3.41 Å"}, "lowest_mixture_of_other_formulas": [{"formula": "Ba3Ta2S8", "space_group": "P2/m", "share_of_atoms": 0.65, "formation_energy_eV_per_atom": -1.817, "structure_is_from": "the Materials Project"}, {"formula": "BaCr2S4", "space_group": "Pmmn", "share_of_atoms": 0.35, "formation_energy_eV_per_atom": -1.477, "structure_is_by_analogy": true}], "energy_above_that_mixture_meV_per_atom": 85}, "structure": {"cell": {"a": 9.645}, "sites": [["Ba", "8c", 0.25, 0.25, 0.25], ["Cr", "4a", 0, 0, 0], ["Ta", "4b", 0.5, 0.5, 0.5], ["S", "24e", 0.2486, 0, 0]], "relaxed_in": "r²SCAN", "before_relaxation": {"source": "a calculated one from the Open Quantum Materials Database", "space_group": "Fm-3m", "cell": {"a": 9.65}, "sites": [["Ba", "8c", 0.25, 0.25, 0.25], ["Cr", "4a", 0, 0, 0], ["Ta", "4b", 0.5, 0.5, 0.5], ["S", "24e", 0.2476, 0, 0]]}}, "notes_on_the_results": {"notes": ["Through its 12 S, Ba shares faces with 6 Ba, 4 Cr and 4 Ta, and corners with 12 Ba. Through its 6 S, Cr shares faces with 8 Ba, and corners with 6 Ta. Through its 6 S, Ta shares faces with 8 Ba, and corners with 6 Cr.", "The formation energy is relative to bcc Ba, antiferromagnetic bcc Cr, bcc Ta and orthorhombic S₈.", "Without a U, the gap in r²SCAN of a compound with moments on an open d shell can be several times too narrow."]}, "run_times": {"relaxation_and_ground_state": ["The learned potential PET-OMat, first guess at the structure, which DFT may not use (10 atoms): 9 s on 4 vCPUs (AMD EPYC).", "r²SCAN single point, 7 runs: from 7 s (10 atoms, 4×4×4 k-mesh, light settings) to 28 s (20 atoms, 32 k-points, spin-polarised, light settings) on 4 vCPUs (Intel Xeon), summing to 2.0 min.", "r²SCAN single point (20 atoms, 108 k-points, spin-polarised): 17 s on 16 vCPUs (Intel Xeon).", "r²SCAN relaxation (10 atoms, 5×5×5 k-mesh, spin-polarised, 5 steps): 8 s on 16 vCPUs (Intel Xeon).", "r²SCAN single point with band energies, 3 runs (20 atoms, spin-polarised): from 15 s (32 k-points, bands at 7 k-points) to 26 s (108 k-points, bands at 35 k-points) on 16 vCPUs (Intel Xeon), summing to 62 s.", "r²SCAN+SOC single point with band energies, 2 runs (20 atoms, 32 k-points): 49 s (bands at 7 k-points) and 58 s (with a search for the band edges over many further k-points) on 16 vCPUs (Intel Xeon).", "Together these used 60 vCPU-minutes."]}}